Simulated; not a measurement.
{"step": "O2* → 2 O*", "face": "NiSi(010)", "about": "Part of a network of reactions for the thermal atomic layer deposition of NiSi on itself. The slab was cut from the crystal at rev-vdW-DF2's lattice (a = 5.156, b = 3.364, c = 5.600 Å), and is 6.7 Å thick, with its lowest 40% of atoms held and Ni and Si outermost. In rev-vdW-DF2 its surface energy is 16% above that of the lowest face that was tried, (111), at chemical potentials midway between those of the film's equilibria with its two neighbouring solids. In rev-vdW-DF2's tests of this slab with Cl, CO and an adatom, a finer k-mesh than the energies' moved an energy of adsorption by up to 0.01 eV (0.9%), a wider cell (where the site was the same) by 0.05 eV (3.9%), and more held layers by 0.03 eV (2.3%), where the percentages are of those energies' mean size. Large adsorbates in the wide cell also shift the top atoms sideways, by up to 0.5 Å, which those tests don't cover. ", "method": "Plane-wave PAW DFT in our DFT code. rev-vdW-DF2 made the structures and vibrations, from starts that learned potentials proposed, and r²SCAN+rVV10, optB88-vdW and RPBE are single points on those structures. optB88-vdW is close kin to rev-vdW-DF2, so their agreement shows little, and RPBE has no dispersion, so it binds large fragments too weakly. A star marks what is adsorbed. Each fragment is alone in its cell on a clean face, where a film that grows is crowded and rough. Energies are electronic, with no zero-point energy unless they say so. The slab is Ni40Si40, with its lowest 32 atoms held, in a cell of 1.16 nm² by 22.5 Å, with a dipole correction. Its k-mesh is 2×2 shifted for structures and 3×3 shifted for energies, which are extrapolated from a Gaussian smearing of 0.2 eV. Each energy had a search for lower electronic states. rev-vdW-DF2's also tested for a magnet, and the other methods have spin only where it found one. Wavenumbers are with the slab held still, so by the reduced mass the stretch of a bond to one of its atoms is too low, by up to about half where that atom is much the lighter. Reactants and products are each at their lowest found, and apart, from runs that aren't among those timed here. For a metal complex that any cycle doses, a whole silane, H2, O2, O3 and N2O, that is only among the forms in which it lands from the gas. Free molecules and solids were relaxed in rev-vdW-DF2 too, in cells and meshes of their own, and each method has one cutoff for them and the slab. Atoms count as bonded within 1.22 times the sum of their covalent radii plus 0.1 Å, and hollows of different stacking aren't told apart.", "search": "The learned potential PET-MAD began 18 scans and 40 guesses with the bonds half made, and refined the lowest, which it also tried at 24 other places. Another learned potential climbed from 32 copies of the lowest tops. DFT tried 3 of the lowest paths, and a lower one may exist. Moves between sites and conformers are taken to be faster than the step. One calculator jumped between all these structures, which is the likely cause of any warning on its trajectory's energy.", "known_errors": ["Against 15 barriers of small molecules on Ru, Rh, Ir and NiAl, derived from measurements (three are those of functionals that match molecular beams, one of them RPBE), the mean absolute error was 0.41 eV (46% of the mean size) in rev-vdW-DF2, 0.50 (55%) in r²SCAN+rVV10, 0.35 (39%) in optB88-vdW and 0.16 (18%) in RPBE. On average rev-vdW-DF2 put the 7 from the gas 0.56 eV (77%) too low, the 5 splittings on the surface 0.29 eV (31%) too low and the 3 recombinations 0.28 eV (22%) too high. In rev-vdW-DF2, 29 differences between them of over 0.2 eV (0.87 on average) were 58% off, and 86% had the right sign. So rev-vdW-DF2 missed our pass mark (0.2 eV and 25%, with differences under 50% off and 85% right in sign). RPBE met it. Trends between faces are barely tested. No measured case had a halogen, a precursor or a large ligand, or was on Mo or a silicide.", "A random 162 steps were searched again on PET-MAD alone, about three times as hard and from another seed. In rev-vdW-DF2 its top was over 0.1 eV lower (about 14% of a typical barrier) in 24, and that much higher in 11. Only 10 of the lower ones were converged saddles that lead to the products, and those were at most 0.5 eV lower.", "As a test of the program alone, VASP made r²SCAN+rVV10 single points on the same structures for 1099 steps of smaller fragments without spin. Its barriers differed from our DFT code's by a mean 0.004 eV (0.6% of their mean size), and by at most 0.03."], "outcome": "In DFT a rough band between a minimum of the reactants and one of the products showed no saddle above both, so the top is the highest minimum on it.", "top_above_the_reactants_eV": {"rev-vdW-DF2": 0.0, "r²SCAN+rVV10": -0.01, "optB88-vdW": 0.0, "RPBE": 0.0, "range": "0.01 eV, of values near zero (0.01 eV without RPBE)"}, "top_above_the_free_molecule_eV": {"rev-vdW-DF2": -3.28, "r²SCAN+rVV10": -3.42, "optB88-vdW": -3.36, "RPBE": -2.56, "range": "0.86 eV, 27% of their mean size (0.14 eV without RPBE)", "signs": "agree"}, "reaction_energy_eV": {"rev-vdW-DF2": -4.03, "r²SCAN+rVV10": -4.23, "optB88-vdW": -4.12, "RPBE": -3.93, "range": "0.30 eV, 7% of their mean size (0.20 eV without RPBE)", "signs": "agree"}, "rates": {"about": "By transition-state theory, at kT/h over the highest in free energy of the top and the two sides, with no tunnelling, diffusion or count of equivalent paths. Where two fragments meet, a constant is per site, and is to be multiplied by both coverages. The adsorbate's atoms vibrate harmonically on a rigid slab, with imaginary modes and those under 50 cm⁻¹ raised to that, which understates the entropy of what is loosely bound.", "°C": [200, 300, 400], "forward": {"rev-vdW-DF2_zero_point_change_to_the_top_eV": 0.0, "rev-vdW-DF2_prefactor_over_the_top_at_300_°C_per_s": "1.3e+13", "log10_rate_constant_per_s": {"rev-vdW-DF2": [13.0, 13.1, 13.1], "r²SCAN+rVV10": [13.0, 13.1, 13.1], "optB88-vdW": [13.0, 13.1, 13.1], "RPBE": [13.0, 13.1, 13.1], "range": [0.0, 0.0, 0.0], "range_without_RPBE": [0.0, 0.0, 0.0]}}, "backward": {"rev-vdW-DF2_zero_point_change_to_the_top_eV": -0.02, "rev-vdW-DF2_prefactor_over_the_top_at_300_°C_per_s": "3.8e+13", "log10_rate_constant_per_s": {"rev-vdW-DF2": [-29.3, -21.7, -16.4], "r²SCAN+rVV10": [-31.3, -23.4, -17.8], "optB88-vdW": [-30.2, -22.5, -17.0], "RPBE": [-28.1, -20.8, -15.6], "range": [3.2, 2.6, 2.2], "range_without_RPBE": [2.0, 1.7, 1.4]}}, "from_the_gas": {"about": "Of an ideal gas that is trapped at every collision, and then either leaves or takes this step, on 15 sites a nm².", "collisions_per_site_and_s_at_10_Pa": [14000.0, 13000.0, 12000.0], "log10_chance_per_collision": {"rev-vdW-DF2": [0.0, 0.0, 0.0], "r²SCAN+rVV10": [0.0, 0.0, 0.0], "optB88-vdW": [0.0, 0.0, 0.0], "RPBE": [0.0, 0.0, 0.0], "range": [0.0, 0.0, 0.0], "range_without_RPBE": [0.0, 0.0, 0.0]}}}, "in_rev-vdW-DF2": {"apart": {"O2*": "O to 1 Si (×2)", "O*": "O to 2 Si"}, "along_the_path": {"before": {"eV_against_the_top_on_the_structures_mesh": 0.0, "parting_O1–O2_Å": 1.53, "bonded": "O to 1 Si (×2)"}, "top": {"eV_against_the_top_on_the_structures_mesh": 0.0, "parting_O1–O2_Å": 1.53, "bonded": "O to 1 Si (×2)"}, "after": {"eV_against_the_top_on_the_structures_mesh": -3.97, "parting_O1–O2_Å": 2.79, "bonded": "O to 2 Si (×2)"}}, "at_the_top": {"bonds_to_the_slab_Å": {"O1–Si(s)": [1.71], "O2–Si(s)": [1.72]}, "own_bonds_Å": {"O1–O2": 1.53}, "bader_charge_e": -1.66, "bader_charges_e": {"O1": -0.83, "O2": -0.82}, "work_function_eV": {"clean": 5.01, "with_it": 5.33}, "largest_move_of_a_slab_atom_Å": 0.16, "wavenumbers_cm-1": "111 144 261 519 531 568", "structure_Å": "O1 0.00 0.00 1.46; O2 -0.22 -1.51 1.39; Si(s) 0.81 0.54 0.05; Si(s) -1.23 -1.83 0.03"}}, "notes": ["Another path has a saddle in rev-vdW-DF2, at +0.01 eV from this top."], "doubts": ["Some of these results are doubtful; see the notes after them."], "notes_on_the_results": {"doubts": ["On PET-MAD the molecule broke as it landed in 34 of 40 tries, so it probably also has a faster way to split than this one."]}, "run_times": ["a search for a fragment's poses with the learned potential PET-MAD (82 atoms): 422 s on 16 vCPUs (AMD EPYC).", "a search for a step's saddles with the learned potential PET-MAD (82 atoms): 710 s on 16 vCPUs (Intel Xeon).", "rev-vdW-DF2 search for a saddle and its ends in our DFT code, with the learned potential PET-MAD choosing the steps, 2 runs (82 atoms): 507 to 2,751 s each on 16 vCPUs (Intel Xeon).", "rev-vdW-DF2 relaxation of a slab in our DFT code (80 atoms): 40 s on 16 vCPUs (Intel Xeon).", "rev-vdW-DF2 single point on a slab in our DFT code, with a search for lower electronic states, 3 runs (80 to 82 atoms): 25 to 986 s each on 16 vCPUs (AMD EPYC, Intel Xeon).", "r²SCAN+rVV10 single point on a slab in our DFT code, with a search for lower electronic states, 2 runs (80 to 82 atoms): 172 to 243 s each on 16 vCPUs (AMD EPYC, Intel Xeon).", "optB88-vdW single point on a slab in our DFT code, with a search for lower electronic states, 2 runs (80 to 82 atoms): 46 to 48 s each on 16 vCPUs (Intel Xeon).", "RPBE single point on a slab in our DFT code, with a search for lower electronic states, 2 runs (80 to 82 atoms): 28 to 53 s each on 16 vCPUs (AMD EPYC, Intel Xeon).", "searches for saddles and their ends with a learned potential, and not DFT (82 atoms): 21 s on one shared H100.", "rev-vdW-DF2 force constants of an adsorbate by finite differences in our DFT code (82 atoms): 540 s on 16 vCPUs (Intel Xeon)."]}